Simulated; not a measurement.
{"formula": "RbHSeO4", "space_group": "P1", "property": "piezoelectric response", "method": {"name": "r²SCAN, from the Berry phases and stresses of strained cells, the Born charges and the vibrations at Γ, at 0 K", "program": "dft", "known_error": "In our tests of r²SCAN on three crystals like wurtzite, d₃₃ was 2 to 20% from the measured one, and a soft crystal's coefficients, or those whose electrons' and atoms' parts largely cancel, can be much further off."}, "notes": ["The H nuclei's zero-point motion is left out, and can change the response greatly where a hydrogen bond is short or a group of atoms turns easily.", "The coefficients are the independent ones of one domain, in Voigt's notation, with x along a and y in the plane of a and b. e is for a held strain, and d for a free crystal. Both change sign in the inverted crystal.", "The remaining notes are on the crystal's structure and ground state.", "The gap in r²SCAN is typically 20 to 30% too narrow, by our tests."], "structure": {"cell": {"a": 4.617, "b": 7.559, "c": 10.604, "alpha": 69.17, "beta": 78, "gamma": 89.4}, "sites": [["Rb", "1a", 0, 0, 0], ["Rb", "1a", 0.1477, 0.3322, 0.3402], ["Rb", "1a", 0.5763, 0.761, 0.6707], ["H", "1a", 0.1231, 0.3748, 0.6787], ["H", "1a", 0.4371, 0.3845, 0.9862], ["H", "1a", 0.7098, 0.7003, 0.356], ["Se", "1a", 0.2726, 0.8432, 0.3348], ["Se", "1a", 0.5848, 0.2514, 0.6674], ["Se", "1a", 0.8719, 0.507, 0.0056], ["O", "1a", 0.038, 0.6936, 0.8786], ["O", "1a", 0.0446, 0.7368, 0.2797], ["O", "1a", 0.1022, 0.3446, 0.0611], ["O", "1a", 0.1042, 0.9061, 0.461], ["O", "1a", 0.288, 0.3599, 0.7325], ["O", "1a", 0.4807, 0.0121, 0.2083], ["O", "1a", 0.4957, 0.6669, 0.4095], ["O", "1a", 0.5061, 0.1931, 0.5445], ["O", "1a", 0.6279, 0.069, 0.7991], ["O", "1a", 0.6509, 0.4052, 0.9317], ["O", "1a", 0.6622, 0.5526, 0.1316], ["O", "1a", 0.8641, 0.4133, 0.6079]], "relaxed_in": "r²SCAN", "starting_structure": "a measured one from the Crystallography Open Database"}, "values": {"largest_longitudinal_e_C_per_m2": 0.19, "largest_longitudinal_d_pC_per_N": 7.7, "largest_shear_d_pC_per_N": 14.0, "size_of_hydrostatic_d_pC_per_N": 4.2, "largest_longitudinal_g_mV_m_per_N": 137, "largest_thickness_coupling_k2_percent": 1.8, "largest_shear_thickness_coupling_k2_percent": 2.1, "largest_clamped_film_e31f_C_per_m2": 0.16, "largest_harvesting_figure_GPa": 0.56, "e_C_per_m2": {"e11": 0.16, "e12": 0.01, "e13": 0.04, "e14": -0.04, "e15": 0.04, "e16": 0.05, "e21": 0.05, "e22": 0.11, "e23": 0.0, "e24": 0.0, "e25": -0.1, "e26": 0.0, "e31": -0.01, "e32": 0.0, "e33": 0.01, "e34": 0.0, "e35": 0.01, "e36": -0.01}, "d_pC_per_N": null}, "ground_state": {"method": "r²SCAN", "program": "dft", "energy_above_hull_meV_per_atom": 0, "magnetic_order": "none"}, "notes_on_the_results": {"notes": ["Elastic constants, with the atoms free and no field: C₁₁ = 44.2, C₁₂ = 7.6, C₁₃ = 15.4, C₂₂ = 34.7, C₂₃ = 9.2, C₃₃ = 37.3, C₄₄ = 5.6, C₅₅ = 17.4 and C₆₆ = 6.4 GPa, among others.", "The longitudinal e is largest in size along (x, y, z) = (0.94, 0.34, −0.07), at +0.19 C/m². Of that, +0.05 comes from the electrons with the atoms held, and +0.14 from the atoms' shifts, to which the vibration at 822 cm⁻¹ (87% O, by kinetic energy) gives +0.14.", "A plate's most nearly longitudinal thickness vibration has a coupling k² of up to 1.8%, with the plate's normal along (x, y, z) = (0.63, 0.73, −0.26). Along it, the static permittivity with the cell held is 5.8, and the stiffness against stretching is 28 GPa. A shear thickness vibration's k² is up to 2.1%, with the normal along (x, y, z) = (−0.78, 0.62, 0.00). Its motion is along (x, y, z) = (0.24, 0.57, 0.79), with an e of 0.12 C/m² in size and a stiffness at zero field of 11.4 GPa. The static permittivity along that normal is 6.9.", "In a film that its substrate holds in the plane, the transverse coefficient e₃₁,f, which is the charge on its faces for a stretch in the plane, is up to 0.16 C/m² in size, with the film's normal along (x, y, z) = (−0.47, 0.80, 0.38). With that normal, e₃₁,f is −0.16 C/m² for a stretch along (x, y, z) = (0.72, 0.10, 0.68), against −0.03 for one across that. Of the −0.16, +0.10 comes from the electrons with the atoms held, and −0.26 from the atoms' shifts. The harvesting figure e₃₁,f²/ε is up to 0.56 GPa, with the normal along (x, y, z) = (−0.41, 0.85, 0.33), where the film's relative permittivity is 5.1.", "The strain coefficients d are too unsure to count one by one, since together they would change by more than a quarter with C₁₁, C₂₂, … C₆₆ each 1 GPa stiffer and the vibrations stiffer by their likely error. Most of that change comes from the elastic constants. The largest longitudinal d is less sensitive, and is 7.7 pC/N in size, with the field along (x, y, z) = (0.80, 0.55, −0.24). A plate's largest voltage coefficient g is less sensitive, and is 137 mV m/N in size, with the field along (x, y, z) = (−0.66, −0.66, 0.36). The largest shear coefficient is less sensitive, and is 14.0 pC/N in size, with the field along (x, y, z) = (−0.94, 0.20, 0.28). The hydrostatic coefficient, which is the polarisation that an equal pressure on all sides gives, is less sensitive, and is 4.2 pC/N in size."]}, "run_times": {"this_property": ["r²SCAN DFPT Γ-point phonons, permittivity and Born charges with their ground state (21 atoms, 30 k-points, further k-points of its own for the field's response): 75 s on 16 vCPUs (Intel Xeon).", "r²SCAN single point with Berry-phase polarisation, 13 runs (21 atoms, 72 k-points): 9 to 30 s each on 16 vCPUs, summing to 3.0 min.", "Together these used 67 vCPU-minutes."]}}